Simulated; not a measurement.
{"formula": "Ba2Ni5Ge4", "space_group": "C2/m", "property": "optical response and colour of a metal", "method": {"name": "r²SCAN", "program": "dft", "known_error": "In our tests on 21 metals, its reflectance near 633 nm missed the measured one by 4 percentage points in the median, but by 19 to 28 in copper, TiN and AuAl₂, and in an earlier test by 38 in VN."}, "notes": ["The spectrum is that of independent particles, without local fields or spin–orbit coupling. The free electrons' damping isn't calculated, but taken as 0.1 eV. The transitions between bands are smeared by 0.1 eV, and their lifetimes, which would smooth peaks and dips, are left out.", "A reflectance is a flat surface's at normal incidence, and the colour is that of its mirror reflection in daylight. They and ε are means over polarisations. The film is free-standing and has that mean ε, and the sunlight is AM1.5G. The sphere is far smaller than the wavelength, and a value for a range is a mean over photon energy.", "The lowest plasmon is taken as the first energy at which ε₁ rises through zero with an ε₂ under 2, or under 5 if that zero is sharp. The strongest peak of energy loss can lie far higher. Over 8 eV ε₁ often grazes zero, so the plasmon can be many eV wide, and another zero could have counted. Its energy hasn't been tested against measurement."], "caution": "The crystal's structure or ground state is in some doubt; see the notes after the results.", "structure": {"cell": {"a": 12.461, "b": 4.019, "c": 9.578, "beta": 118.68}, "sites": [["Ba", "4i", 0.3244, 0, 0.3568], ["Ni", "2a", 0, 0, 0], ["Ni", "4i", 0.1639, 0, 0.9255], ["Ni", "4i", 0.4651, 0, 0.8078], ["Ge", "4i", 0.0323, 0, 0.3022], ["Ge", "4i", 0.3562, 0, 0.9485]], "relaxed_in": "r²SCAN", "starting_structure": "a calculated one from the Materials Project"}, "values": {"unscreened_plasma_energy_of_free_electrons_eV": 3.04, "least_unscreened_plasma_energy_over_polarisations_eV": 1.92, "polarisation_of_plasmon_and_onset": "in the direction in which the crystal conducts best", "lowest_plasmon_eV": 12.4, "interband_onset_eV": null, "reflectance_percent": {"450 nm": 37, "550 nm": 47, "633 nm": 50, "650 nm": 51}, "permittivity_at_633_nm": {"ε1": -1.2, "ε2": 13}, "interband_ε2": {"0.5 eV": 53, "0.75 eV": 31, "1 eV": 21, "1.25 eV": 18, "1.5 eV": 16, "2 eV": 13, "3 eV": 8.8, "5 eV": 7.2}, "plasmonic_quality_−ε1/ε2_at_633_nm": 0.09, "colour_CIELAB": {"L*": 74, "a*": 1, "b*": 10, "C*": 10}, "sunlight_absorbed_by_an_opaque_piece_percent": 48, "daylight_through_a_10_nm_film_percent": 39, "width_of_hyperbolic_range_eV": 0.0, "absorption_of_a_small_sphere_in_water_um2_per_um3": {"400 to 700 nm": 23, "700 to 1350 nm": 7.1}, "mean_interband_ε2_from_800_to_2500_nm": 25}, "ground_state": {"method": "r²SCAN", "program": "dft", "energy_above_hull_meV_per_atom": 2, "magnetic_order": "none"}, "notes_on_the_results": {"notes": ["The free electrons' plasma energy is 3.04 eV (4.0 along b, 2.9 at 18° from a and 1.9 at 47° from c). The plasmon is given for light polarised in the direction in which the crystal conducts best. That polarisation's ε₁ first rises through zero at 2.64 eV, but with an ε₂ of 8.2 that is too damped to count as a plasmon. The lowest zero that is sharp, or has little loss, is the plasmon at 12.40 eV.", "For light polarised in the direction in which the crystal conducts best, the ε₂ of the transitions between bands is already over 1 at 0.3 eV, the lowest energy that is looked at, so no onset is given. A clear window, in which it stays under 1 just above the plasmon, is looked for only where the plasmon lies under 5 eV.", "At 633 nm, by axis, ε is −3.8 + 13i along b, −3.5 + 11i at 5° from a and 3.8 + 15i nearly perpendicular to the ab plane. Depending on the polarisation, the reflectance runs from 45 to 53%, a contrast of 8 points.", "The absorption of a small sphere of it in water has no strong, clear peak between 0.5 and 5 eV, but rises to 56 μm² per μm³ by 5 eV. The sphere's plasmon needs ε₁ near −3.5 and a small ε₂.", "From 0.66 eV to 2.77 eV, ε₁ is negative for one polarisation and positive for another, and that is the widest of several such stretches. But to count as hyperbolic it has to be larger in size than ε₂ in both, and no such range is 0.05 eV wide. Within that stretch it comes nearest at 1.33 eV, where ε is −9.8 + 15i along b and 9.5 + 15i at 45° from c.", "The remaining notes are on the crystal's structure and ground state.", "Learned potentials relaxed some other structures of this formula and put them higher, and DFT didn't calculate them, so one may still be lower."]}, "run_times": {"this_property": ["r²SCAN single point with independent-particle optics (11 atoms, 288 k-points, 97 empty bands): 32 min on 16 vCPUs (AMD EPYC)."]}}